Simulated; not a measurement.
{"formula": "Pb2NbO2(SeO3)2Cl", "space_group": "P2_1", "property": "the gap in a hybrid made for molecules, with unscreened exchange at long range", "method": {"name": "a long-range corrected hybrid, starting from the crystal as relaxed in r²SCAN", "program": "dft", "settings": {"hybrid": "LC-wPBE"}, "run_in": "LC-ωPBE", "as_run": ["The DFT code calculated the crystal as relaxed in r²SCAN, with no atom moved, in LC-ωPBE, which has no exact exchange at short range and 100% at long range, on PBE."], "in_general": "CAM-B3LYP (Yanai et al., 2004) and LC-ωPBE (Vydrov and Scuseria, 2006) lack a crystal's screening. Spin–orbit coupling and zero-point motion are left out. Allowing for those, in our tests CAM-B3LYP's gaps were 1 to 3 eV too wide in semiconductors and main-group oxides, and LC-ωPBE's 4 to 5, reaching 5 and 7 with partly filled d shells. CAM-B3LYP was within about 1 eV in alkali halides and alkaline-earth fluorides. The DFT code gives the levels and the moments. Our own scripts find the band edges, taking levels between the k-mesh's points from a like hybrid of shorter range.", "caveats": ["Spin–orbit coupling, which is left out, may narrow this gap. In our tests on 186 insulators with lead, pooled over methods from PBE and r²SCAN to hybrids and G₀W₀, it took 0.3 eV off the gap in the median, and up to 1.4."]}, "notes": ["The DFT code calculated the crystal as relaxed in r²SCAN, with no atom moved, in LC-ωPBE, which has no exact exchange at short range and 100% at long range, on PBE."], "structure": {"cell": {"a": 8.656, "b": 5.429, "c": 10.803, "beta": 112.31}, "sites": [["Pb", "2a", 0.1837, 0, 0.202], ["Pb", "2a", 0.3122, 0.4523, 0.5213], ["Nb", "2a", 0.342, 0.4465, 0.9302], ["Se", "2a", 0.1142, 0.9479, 0.7932], ["Se", "2a", 0.483, 0.4443, 0.2715], ["Cl", "2a", 0.1421, 0.9306, 0.4523], ["O", "2a", 0.0918, 0.3998, 0.2654], ["O", "2a", 0.1262, 0.2184, 0.8807], ["O", "2a", 0.1759, 0.7344, 0.923], ["O", "2a", 0.3185, 0.3815, 0.1267], ["O", "2a", 0.3289, 0.505, 0.7648], ["O", "2a", 0.421, 0.6967, 0.3339], ["O", "2a", 0.4383, 0.2198, 0.3672], ["O", "2a", 0.4695, 0.1415, 0.9637]], "relaxed_in": "r²SCAN", "starting_structure": "a measured one from the Crystallography Open Database"}, "values": {"band_gap_by_LC-ωPBE_in_eV": 8.75}, "notes_on_the_results": {"notes": ["Band gap (LC-ωPBE): 8.75 eV, indirect, from the zone-boundary point k = (0, 0.5, 0.5) to Γ. The least direct gap is 9.03 eV, at the zone-boundary point k = (0, 0, 0.5). Spin–orbit coupling, which is left out, may narrow this gap. In our tests on 186 insulators with lead, pooled over methods from PBE and r²SCAN to hybrids and G₀W₀, it took 0.3 eV off the gap in the median, and up to 1.4. r²SCAN's own gap is 2.77 eV, from a point near k = (0, 0.38, 0.5) to Γ, and its least direct gap is 2.87 eV. Here k is in the reciprocal axes of the conventional cell."]}, "run_times": {"this_calculation": ["LC-ωPBE single point (28 atoms, 30 k-points): 2.9 min on 32 vCPUs (AMD EPYC).", "The DFT code, double-range-separated hybrid single point with band energies (28 atoms, 30 k-points, bands at 7 k-points): 3.1 min on 32 vCPUs (AMD EPYC).", "Together these used 3.2 vCPU-hours."]}}